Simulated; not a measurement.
{"formula": "HfS2", "space_group": "P-3m1", "property": "point defect", "of": {"defect": "P on S's site"}, "method": {"name": "HSE06 supercell at one k-point, with the atoms held where r²SCAN+rVV10 left them after a search in PBEsol, and corrected for its size", "program": "VASP 6.6.1, with our DFT code for the band gap and the permittivities, and pydefect 0.10.1 for the correction", "known_error": "Only two deep acceptors' levels were checked, which were 0.06 and 0.13 eV deeper than measured."}, "notes": ["Charges from +3 to −1 were calculated, in a supercell of 54 atoms whose images lie 10.9 Å apart. There, at one mean-value k-point, away from Γ, VASP relaxed 15 defect structures with PBEsol, and then, with r²SCAN+rVV10, the best at each charge that the defect held. A relaxation stops, often at its first step in the second functional, once it is predicted to gain under 4 meV more in the first or 8 meV in the second, and that gain is counted. One that runs out of steps may have up to 50 meV left. The size correction (after Kumagai and Oba) uses a static permittivity of 5 to 36 by axis.", "VASP then ran HSE06 on six of the defect's structures and on the perfect cell, with the atoms held. Those are the states that were stable in r²SCAN or might become so, and the hybrid hasn't tested any other charge. The valence-band top is the perfect cell's highest level, moved by r²SCAN's step from its k-point to the true top, and the gap of 1.9 eV is HSE06's by our DFT code. These values leave out spin–orbit coupling, which hardly changes the ground state's gap.", "Only the nearest neighbours are listed, so longer bonds may be left out.", "The remaining notes are on the crystal's structure and ground state.", "A crystal with this formula and space group has been made, but this one began from another, predicted structure, and needn't have the same arrangement of atoms.", "The gap in r²SCAN+rVV10 is typically 20 to 30% too narrow, by our tests."], "caution": "Some of these results are doubtful; see the notes after them.", "values": {"host_band_gap_eV": 1.86, "stable_charges": null, "transition_levels": [{"charges": "+3/-1", "above_valence_band_eV": null, "below_conduction_band_eV": null}]}, "structure": {"cell": {"a": 3.63, "c": 5.88}, "sites": [["Hf", "1a", 0, 0, 0], ["S", "2d", "1/3", "2/3", 0.2446]], "relaxed_in": "r²SCAN+rVV10", "starting_structure": "a guess, made by putting other elements into another crystal's structure, and relaxing or resizing it with learned potentials"}, "ground_state": {"method": "r²SCAN+rVV10", "program": "our DFT code", "energy_above_hull_meV_per_atom": 0, "magnetic_order": "none"}, "notes_on_the_results": {"notes": ["The study in r²SCAN has these doubts. The closed shell at a charge of +1 came out unstable beside a stable open one, from whose structure it wasn't started. So a lower form or spin of it may have been missed, and its energy and levels aren't settled. The hybrid ran only on its structures, so a level beside a charge of +1 isn't settled here either.", "As the Fermi level rises through the gap, the defect's charge seems to go from +3 to −1. (+3/−1) isn't settled, and came out 0.64 eV above the valence-band top and 1.22 eV below the conduction-band bottom. It takes more than one electron at once (negative U), and there the charge +2 lies 0.63 eV higher, +1 lies 0.20 eV higher and 0 lies 0.03 eV higher.", "Counting from the valence-band top, the study from r²SCAN+rVV10's energies, in the same gap, has (+3/0) at 0.51 eV; (0/−1) at 0.63 eV. Not all of that study's levels are settled.", "At a charge of −1, it has 3 Hf at 2.51 Å, where S had 3 Hf at 2.54 Å. At a charge of +3, it has 2 S at 2.14 to 2.17 Å and 1 Hf at 2.71 Å, where S had 3 Hf at 2.54 Å (of which 2 Hf are now 2.89 to 4.29 Å away), and lies 1.7 Å off the site.", "The remaining notes are on the crystal's structure and ground state.", "The crystal's relaxation began in space group P-3m1 with 9 atoms in the primitive cell, and ended within 0.03 Å of a smaller cell in that group.", "Only estimates put some other structures of this formula higher, so one may still be lower. They rest on stored DFT results in our DFT code's r²SCAN, shifted by a fit to the scale of our DFT code's r²SCAN+rVV10. Only the shift depends on structures that a learned potential relaxed."]}, "run_times": {"this_property": ["Our DFT code, r²SCAN single point, 2 runs (3 atoms): 4 s (196 k-points) and 5 s (700 k-points) on 4 vCPUs (AMD EPYC).", "Our DFT code, r²SCAN single point with band energies, 3 runs (3 atoms): from 6 s (196 k-points, bands at 119 k-points) to 6 s (320 k-points, bands at 4 k-points) on 4 vCPUs (AMD EPYC), summing to 18 s.", "Our DFT code, HSE06 single point with band energies (3 atoms, 288 k-points, bands at 4 k-points): 49 s on 16 vCPUs (Intel Xeon).", "Our DFT code, r²SCAN DFPT Γ-point phonons, permittivity and Born charges with their ground state (3 atoms, 288 k-points, further k-points of its own for the field's response): 27 s on 4 vCPUs (AMD EPYC).", "pydefect, finite-size charge corrections, 27 runs: 2 to 5 s each on 4 vCPUs, summing to 82 s.", "Its runs, timed or not, include those on the perfect crystal, and the semilocal search for the defect's structures."]}}